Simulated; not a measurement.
{"formula": "In4SbSe3", "space_group": "I4/mmm", "property": "Bader charges", "method": {"name": "r²SCAN+rVV10, with Bader's analysis of the density", "program": "our DFT code", "known_error": "In our tests on over 100 crystals, our DFT code's and VASP's mean charges of an element differed by 0.01 e in the median, and by about 0.3 e at most, in perchlorates, where our DFT code's match a calculation with all the electrons."}, "notes": ["Sites are numbered by element in the order of the structure's list, and are given only where an element's atoms differ by 0.05 e or more.", "A Bader charge is not an oxidation state: in a salt it's usually smaller, and in an alloy it also counts how the atoms share the space.", "Our own script averages the atoms' charges, and gives any maximum of the density on a bond between two like atoms of a non-metal or metalloid to those atoms.", "Electrons between the atoms, as in an electride, count as an atom's unless the density has a maximum there.", "The values leave out spin–orbit coupling."], "values": {"mean_charges_e": {"In": 0.81, "Sb": -0.47, "Se": -0.92}, "charges_of_unlike_sites_e": {"In1": 0.77, "In2": 0.84}, "mean_basin_volumes_Å3": {"In": 21.0, "Sb": 31.5, "Se": 29.2}}, "structure": {"cell": {"a": 5.901, "c": 11.669}, "sites": [["In", "4c", 0, 0.5, 0], ["In", "4e", 0, 0, 0.2545], ["Sb", "2a", 0, 0, 0], ["Se", "2b", 0, 0, 0.5], ["Se", "4d", 0, 0.5, 0.25]], "relaxed_in": "r²SCAN+rVV10", "starting_structure": "a calculated one from the Alexandria database"}, "ground_state": {"method": "r²SCAN+rVV10", "program": "our DFT code", "energy_above_hull_meV_per_atom": 63, "magnetic_order": "none"}, "run_times": {"this_property": ["Our DFT code, r²SCAN+rVV10 single point with Bader charges (8 atoms, 432 k-points): 24 s on 4 vCPUs (AMD EPYC)."]}}